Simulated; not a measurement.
{"formula": "C10H14", "space_group": "P2_1/c", "property": "lattice thermal conductivity", "of": {"temperature_K": 600}, "method": {"name": "the phonons' Boltzmann equation by relaxation times, with three-phonon and isotope scattering, and wave-like tunnelling between branches, on forces from r²SCAN+rVV10", "program": "The DFT code and phono3py 4.13, with our own scripts for the force constants", "known_error": "In our tests near 300 K, some in PBEsol, crystals that were too anharmonic for this method or had imaginary modes came out at 0.3 to 4 times the measured value."}, "notes": ["Hydrogen's zero-point motion is large, and its effect on the force constants is left out. An element's sites are numbered in the order in which the structure lists them.", "Wavevectors q are in the reciprocal axes of the conventional cell.", "The remaining notes are on the crystal's structure and ground state.", "In a crystal of molecules, the gap in r²SCAN+rVV10 was typically 35 to 45% narrower than by G₀W₀ in our tests."], "caution": "Some of these results are doubtful; see the notes after them.", "values": {"conductivity_W_per_m_K": null}, "structure": {"cell": {"a": 8.532, "b": 5.988, "c": 8.374, "beta": 110.53}, "sites": [["C", "4e", -0.0049, 0.1985, 0.4138], ["C", "4e", 0.134, 0.5445, 0.1537], ["C", "4e", 0.127, 0.1542, 0.5644], ["C", "4e", 0.2742, 0.592, 0.3189], ["C", "4e", 0.3903, 0.7216, 0.8032], ["H", "4e", -0.0074, 0.1457, 0.8468], ["H", "4e", 0.221, 0.6399, 0.4156], ["H", "4e", 0.2258, 0.2768, 0.6141], ["H", "4e", 0.3462, 0.0609, 0.8642], ["H", "4e", 0.3212, 0.5653, 0.7659], ["H", "4e", 0.445, 0.7373, 0.2068], ["H", "4e", 0.4924, 0.6924, 0.9239]], "relaxed_in": "r²SCAN+rVV10", "starting_structure": "a measured one from the Crystallography Open Database"}, "ground_state": {"method": "r²SCAN+rVV10", "program": "dft", "energy_above_hull_meV_per_atom": 83, "magnetic_order": "none"}, "notes_on_the_results": {"notes": ["The conductivity isn't settled, since the fitted force constants give imaginary phonons, among them one of 27i cm⁻¹ at q = (1/4, 0, 1/4) (in the Brillouin zone of P2_1/c), with 60% of its kinetic energy on C (29% on C5 and 13% on C4) and 40% on H (12% on H5 and 12% on H6), so the crystal may be unstable at 0 K in this method, though the error from the fit or the k-points can be as large in a soft mode.", "With the imaginary modes simply left out, phono3py gives 9.0 W/(m K) at 600 K, as a mean over directions, with principal values from 6.4 to 11. That is by relaxation times and tunnelling, and without four-phonon scattering. It may be far off, and counts as no value. In our test in DFT, five real crystals with modes of up to 110i cm⁻¹ came out at 0.3 to 1.9 times their measured conductivities.", "Its harmonic spectrum, by frozen waves, leaves it unsettled whether any mode is imaginary. The lowest came out at 47i cm⁻¹ at q = (1/2, 0, 0).", "The remaining notes are on the crystal's structure and ground state.", "Its volume ends 11% smaller and its cell's c ends 7% shorter than in the measured structure from which it began. The calculation leaves out thermal and zero-point expansion."]}, "run_times": {"this_property": ["Drawing of randomly displaced supercells: 10 s on 4 vCPUs (AMD EPYC).", "r²SCAN+rVV10 single point, 74 runs: from 8 s (192 atoms, 4 k-points) to 51 s (144 atoms, 18 k-points) on 16 vCPUs (Intel Xeon), summing to 23 min.", "r²SCAN DFPT permittivity and Born charges with their ground state (48 atoms, 24 k-points, further k-points of its own for the field's response): 29 s on 16 vCPUs (Intel Xeon).", "phono3py, harmonic phonons, after a fit of force constants to given forces (48 atoms, 125 q-points): 14 min on 16 vCPUs (AMD EPYC).", "phono3py, phonon Boltzmann transport by relaxation times with three-phonon scattering, after a fit of force constants to given forces (48 atoms, 125 q-points): 21 min on 16 vCPUs (AMD EPYC).", "Together these used 16 vCPU-hours."]}}